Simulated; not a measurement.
{"step": "SiHOC(CH3)(CHC(CH3)(O))* → acac* + SiH*", "abbreviations": {"acac": "acetylacetonate, C5H7O2"}, "face": "ScSi(010)", "about": "Part of a network of reactions for the thermal atomic layer deposition of ScSi on itself. The slab was cut from the crystal at rev-vdW-DF2's lattice (a = 3.975, b = 9.870, c = 3.658 Å), and is 7.6 Å thick, with its lowest 50% of atoms held and Sc and Si outermost. In rev-vdW-DF2 it had the lowest surface energy of 26 endings of 9 low-index faces that aren't polar, each in its smallest cell, at chemical potentials midway between those of the film's equilibria with its two neighbouring solids. In rev-vdW-DF2's tests of this slab with Cl, CO and an adatom, a finer k-mesh than the energies' moved an energy of adsorption by up to 0.01 eV (0.6%), a wider cell (where the site was the same) by 0.007 eV (0.3%), and more held layers by 0.02 eV (1.1%), where the percentages are of those energies' mean size. Its low work function can bring the program's warning of density in the vacuum, but 7.5 Å more vacuum moved the energies of HN(CH₃)₂, CH₃ and Br by at most 0.001 eV (0.1% of their binding).", "method": "Plane-wave PAW DFT in our DFT code. rev-vdW-DF2 made the structures and vibrations, from starts that learned potentials proposed, and r²SCAN+rVV10, optB88-vdW and RPBE are single points on those structures. optB88-vdW is close kin to rev-vdW-DF2, so their agreement shows little, and RPBE has no dispersion, so it binds large fragments too weakly. A star marks what is adsorbed. Each fragment is alone in its cell on a clean face, where a film that grows is crowded and rough. Energies are electronic, with no zero-point energy unless they say so. The slab is Sc32Si32, with its lowest 32 atoms held, in a cell of 1.16 nm² by 25 Å, with a dipole correction. Its k-mesh is 2×2 shifted for structures and 3×3 for energies, which are extrapolated from a Gaussian smearing of 0.2 eV. Each energy had a search for lower electronic states. rev-vdW-DF2's also tested for a magnet, and the other methods have spin only where it found one. Wavenumbers are with the slab held still, so by the reduced mass the stretch of a bond to one of its atoms is too low, by up to about half where that atom is much the lighter. Reactants and products are each at their lowest found, and apart, from runs that aren't among those timed here. Atoms count as bonded within 1.22 times the sum of their covalent radii plus 0.1 Å, and hollows of different stacking aren't told apart.", "search": "The learned potential PET-MAD began 18 scans and 40 guesses with the bonds half made, and refined the lowest, which it also tried at 24 other places. Another learned potential climbed from 32 copies of the lowest tops. DFT tried 3 of the lowest paths, and a lower one may exist. Moves between sites and conformers are taken to be faster than the step. One calculator jumped between all these structures, which is the likely cause of any warning on its trajectory's energy.", "known_errors": ["Against 15 barriers of small molecules on Ru, Rh, Ir and NiAl, derived from measurements (three are those of functionals that match molecular beams, one of them RPBE), the mean absolute error was 0.41 eV (46% of the mean size) in rev-vdW-DF2, 0.50 (55%) in r²SCAN+rVV10, 0.35 (39%) in optB88-vdW and 0.16 (18%) in RPBE. On average rev-vdW-DF2 put the 7 from the gas 0.56 eV (77%) too low, the 5 splittings on the surface 0.29 eV (31%) too low and the 3 recombinations 0.28 eV (22%) too high. In rev-vdW-DF2, 29 differences between them of over 0.2 eV (0.87 on average) were 58% off, and 86% had the right sign. So rev-vdW-DF2 missed our pass mark (0.2 eV and 25%, with differences under 50% off and 85% right in sign). RPBE met it. Trends between faces are barely tested. No measured case had a halogen, a precursor or a large ligand, or was on Mo or a silicide.", "A random 162 steps were searched again on PET-MAD alone, about three times as hard and from another seed. In rev-vdW-DF2 its top was over 0.1 eV lower (about 14% of a typical barrier) in 24, and that much higher in 11. Only 10 of the lower ones were converged saddles that lead to the products, and those were at most 0.5 eV lower.", "As a test of the program alone, VASP made r²SCAN+rVV10 single points on the same structures for 1099 steps of smaller fragments without spin. Its barriers differed from our DFT code's by a mean 0.004 eV (0.6% of their mean size), and by at most 0.03."], "outcome": "The top is a saddle that was converged on DFT's forces, with a negative curvature along its mode. DFT relaxations from its two sides gave the structures before and after it. Those could stop at 0.05 eV/Å, so either may be a shelf and no true minimum.", "top_above_the_reactants_eV": {"rev-vdW-DF2": 0.37, "r²SCAN+rVV10": 0.42, "optB88-vdW": 0.38, "RPBE": 0.3, "range": "0.12 eV, 33% of their mean size (0.05 eV without RPBE)"}, "reaction_energy_eV": {"rev-vdW-DF2": -0.63, "r²SCAN+rVV10": -0.74, "optB88-vdW": -0.63, "RPBE": -0.9, "range": "0.27 eV, 37% of their mean size (0.11 eV without RPBE)", "signs": "agree"}, "rates": {"about": "By transition-state theory, at kT/h over the highest in free energy of the top and the two sides, with no tunnelling, diffusion or count of equivalent paths. Where two fragments meet, a constant is per site, and is to be multiplied by both coverages. The adsorbate's atoms vibrate harmonically on a rigid slab, with imaginary modes and those under 50 cm⁻¹ raised to that, which understates the entropy of what is loosely bound.", "°C": [200, 300, 400], "forward": {"rev-vdW-DF2_zero_point_change_to_the_top_eV": -0.04, "rev-vdW-DF2_prefactor_over_the_top_at_300_°C_per_s": "1.0e+13", "log10_rate_constant_per_s": {"rev-vdW-DF2": [9.5, 10.1, 10.6], "r²SCAN+rVV10": [8.9, 9.7, 10.2], "optB88-vdW": [9.3, 10.0, 10.5], "RPBE": [10.2, 10.7, 11.1], "range": [1.3, 1.0, 0.9], "range_without_RPBE": [0.6, 0.4, 0.4]}}, "backward": {"rev-vdW-DF2_zero_point_change_to_the_top_eV": 0.03, "rev-vdW-DF2_prefactor_over_the_top_at_300_°C_per_s": "2.3e+12", "log10_rate_constant_per_s": {"rev-vdW-DF2": [1.4, 3.3, 4.7], "r²SCAN+rVV10": [-0.2, 2.0, 3.5], "optB88-vdW": [1.3, 3.2, 4.6], "RPBE": [-0.6, 1.6, 3.2], "range": [2.0, 1.7, 1.5], "range_without_RPBE": [1.6, 1.3, 1.2]}}}, "in_rev-vdW-DF2": {"apart": {"SiHOC(CH3)(CHC(CH3)(O))*": "C to 1 Sc (×3); O to 1 Sc (×2); C to 2 Sc; Si to 3 Sc and 1 Si; H to 1 Sc", "acac*": "O to 1 Sc (×2); C to 1 Sc (×2)", "SiH*": "Si to 4 Sc and 1 Si"}, "along_the_path": {"before": {"eV_against_the_top_on_the_structures_mesh": -0.36, "parting_O14–Si15_Å": 1.79, "bonded": "C to 1 Sc (×3); O to 1 Sc (×2); C to 2 Sc; Si to 3 Sc and 1 Si; H to 1 Sc"}, "top": {"eV_against_the_top_on_the_structures_mesh": 0.0, "parting_O14–Si15_Å": 2.35, "bonded": "O to 1 Sc (×2); C to 1 Sc (×2); Si to 4 Sc and 1 Si; H to 1 Sc"}, "after": {"eV_against_the_top_on_the_structures_mesh": -0.41, "parting_O14–Si15_Å": 3.44, "bonded": "O to 1 Sc (×2); C to 1 Sc; Si to 4 Sc and 1 Si; H to 1 Sc"}}, "at_the_top": {"bonds_to_the_slab_Å": {"O6–Sc(s)": [2.01], "C7–Sc(s)": [2.55], "C9–Sc(s)": [2.62], "O14–Sc(s)": [2.11], "Si15–Si(s)": [2.33], "Si15–Sc(s)": [2.77, 2.85, 3.26, 3.31], "H16–Sc(s)": [2.1]}, "own_bonds_Å": {"C1–C5": 1.5, "C5–O6": 1.32, "C5–C7": 1.4, "C7–C9": 1.45, "C9–C10": 1.52, "C9–O14": 1.36, "Si15–H16": 1.58}, "bader_charge_e": -1.84, "bader_charges_e": {"C1": 0.02, "C5": 0.63, "O6": -1.21, "C7": -0.21, "C9": 0.43, "C10": -0.02, "O14": -1.16, "Si15": 0.31}, "work_function_eV": {"clean": 2.93, "with_it": 3.4}, "d_band_centre_of_the_bonded_atoms_when_clean_eV": 1.38, "largest_move_of_a_slab_atom_Å": 0.27, "wavenumbers_cm-1": "187i 84 98 119 126 147 176 194 208 222 236 284 297 320 382 398 443 500 537 562 593 728 796 926 955 966 979 996 1003 1115 1193 1227 1310 1332 1339 1407 1412 1421 1428 1480 1642 2845 2911 2913 2943 2967 3021 3037", "structure_Å": "C1 0.00 0.00 3.33; H2 0.59 0.88 3.61; H3 -0.39 -0.47 4.25; H4 -0.87 0.32 2.73; C5 0.81 -1.01 2.57; O6 0.13 -2.03 2.07; C7 2.20 -0.89 2.49; H8 2.64 -0.02 2.97; C9 3.14 -1.93 2.10; C10 2.83 -3.36 2.52; H11 1.81 -3.66 2.19; H12 3.60 -4.06 2.14; H13 2.85 -3.44 3.62; O14 4.47 -1.65 2.14; Si15 5.03 0.58 1.60; H16 6.40 -0.16 1.86; Sc(s) -0.41 -2.48 0.19; Sc(s) 2.09 0.11 0.15; Sc(s) 4.89 -2.36 0.20; Si(s) 4.75 0.21 -0.68; Sc(s) 7.39 0.24 0.06; Sc(s) 4.54 2.85 0.09"}}, "run_times": ["a search for a fragment's poses with the learned potential PET-MAD (80 atoms): 900 s on 16 vCPUs (AMD EPYC).", "a search for a step's saddles with the learned potential PET-MAD (80 atoms): 1,002 s on 16 vCPUs (AMD EPYC).", "rev-vdW-DF2 search for a saddle and its ends in our DFT code, with the learned potential PET-MAD choosing the steps (80 atoms): 749 s on 16 vCPUs (Intel Xeon).", "rev-vdW-DF2 relaxation of a slab in our DFT code (64 atoms): 66 s on 16 vCPUs (Intel Xeon).", "rev-vdW-DF2 single point on a slab in our DFT code, with a search for lower electronic states, 3 runs (64 to 80 atoms): 26 to 536 s each on 16 vCPUs (AMD EPYC, Intel Xeon).", "r²SCAN+rVV10 single point on a slab in our DFT code, with a search for lower electronic states, 2 runs (64 to 80 atoms): 99 to 283 s each on 16 vCPUs (AMD EPYC, Intel Xeon).", "optB88-vdW single point on a slab in our DFT code, with a search for lower electronic states, 2 runs (64 to 80 atoms): 34 to 68 s each on 16 vCPUs (AMD EPYC).", "RPBE single point on a slab in our DFT code, with a search for lower electronic states, 2 runs (64 to 80 atoms): 48 to 49 s each on 16 vCPUs (Intel Xeon).", "searches for saddles and their ends with a learned potential, and not DFT (80 atoms): 27 s on one shared H100.", "rev-vdW-DF2 force constants of an adsorbate by finite differences in our DFT code, 3 runs (80 atoms): 370 to 741 s each on 16 vCPUs (Intel Xeon)."]}